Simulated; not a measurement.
{"formula": "CaMnInBr5", "space_group": "C2/c", "property": "band gap", "method": {"name": "HSE06, without phonons or spin–orbit coupling", "program": "dft"}, "notes": ["HSE06's band edges were sought on its k-mesh, at points where the ground state's bands lie at or near their edges, and where its own levels pointed to a narrower gap. So a place that symmetry doesn't fix is usually taken from those bands, and is only rough.", "Excitations within a partly filled d shell can absorb light far below this gap.", "HSE06 with spin–orbit coupling isn't set up here for magnets.", "Spin–orbit coupling, which is left out, may change this gap.", "Coordinates of k are in the reciprocal axes of the conventional cell.", "The remaining notes are on the crystal's structure and ground state.", "r²SCAN+U+rVV10 can choose the wrong magnetic order, or give one to a crystal that really has none."], "caution": "The crystal's structure or ground state is in some doubt; see the notes after the results.", "structure": {"cell": {"a": 9.245, "b": 12.42, "c": 10.101, "beta": 112.07}, "sites": [["Ca", "4a", 0, 0, 0], ["Mn", "4e", 0, 0.321, 0.25], ["In", "4e", 0, 0.6548, 0.25], ["Br", "4e", 0, 0.9044, 0.25], ["Br", "8f", 0.1306, 0.2076, 0.1211], ["Br", "8f", 0.1822, 0.4313, 0.4545]], "relaxed_in": "r²SCAN+U+rVV10 (U = 1.7 eV on Mn)", "starting_structure": "a calculated one from the Alexandria database"}, "values": {"band_gap_eV": 4.09, "gap_type": "indirect, but nearly direct", "valence_top_at": "Γ", "conduction_bottom_at": "near k = (0.25, 0, −0.29)", "least_direct_gap_eV": 4.12, "least_direct_gap_at": "near k = (0.2, 0, −0.24)", "band_gap_with_spin_orbit_eV": null, "sizes_of_the_largest_moments_within_atomic_spheres_μB": {"Mn": 4.44}}, "ground_state": {"method": "r²SCAN+U+rVV10", "program": "dft", "energy_above_hull_meV_per_atom": 63, "band_gap_eV": 3.51, "magnetic_order": "antiferromagnetic", "kind_of_order_is_decided_in_this_method": false}, "notes_on_the_results": {"notes": ["At their nearest, the two edges' k-points lie 0.21 Å⁻¹ apart.", "The remaining notes are on the crystal's structure and ground state.", "The magnetic order is undecided, since the lowest states are too close to rank with confidence.", "The gap depends on the order: in r²SCAN+U+rVV10 and on the same k-points, another state, with a net moment of 5.0 μB per formula unit, has a gap that is 0.06 eV narrower."], "on_the_method": {"known_error": "We have no test on such salts of divalent manganese, and in our tests on ten ionic halides without moments, to which it gave 4 to 6 eV, HSE06 was 1.1 to 2.6 eV narrower than the measured band gap."}}, "run_times": {"this_property": ["HSE06 single point with band energies (16 atoms, 12 k-points, bands at 6 k-points, spin-polarised): 94 s on 16 vCPUs (Intel Xeon)."]}}